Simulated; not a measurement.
{"formula": "Ni9PdSb2", "space_group": "P4/mmm", "property": "relaxed structure and formation energy", "method": {"name": "r²SCAN", "program": "dft", "known_error": "On magnetic metals in our tests, it missed measured formation enthalpies by 0.08 eV per atom and volumes by 2% on average. Its competing phases and elements may have used any of our builds. Put on one zero, their energies agreed within 0.13 meV per atom in nine of ten, but about one magnetic run in fifty ended in another state."}, "notes": ["A learned potential took the relaxation's first steps, and DFT finished it. No distortion of lower symmetry was looked for, except any that an order of spins or orbitals brings, so the crystal may be unstable against one.", "The values with spin–orbit coupling rest on a further run, with no atom moved and the spins started along c. All the others leave it out.", "The hull is built from a list of measured and predicted phases of these elements, in the same method. Most of those were relaxed by a learned potential and then loosely by DFT, which in a few left the potential's cell as it was.", "In our tests the cohesive energies of 22 transition metals missed by 0.4 eV per atom on average, and a compound carries its elements' errors in proportion.", "The states at the Fermi level are averaged over about 0.1 eV.", "A label such as Ni1 counts that element's sites, in the structure's order.", "Our list of phases has no other structure of this formula, so none was compared.", "r²SCAN can give a metal moments that are too large, or that the real one lacks, and can choose the wrong order."], "values": {"formation_energy_eV_per_atom": -0.035, "energy_above_hull_meV_per_atom": 86, "cohesive_energy_eV_per_atom": 4.29, "band_gap_eV": 0.0, "states_at_fermi_level_per_eV_per_atom": 0.79, "unenhanced_sommerfeld_coefficient_mJ_per_K2_per_mol_of_atoms": 1.85, "density_g_per_cm3": 9.88, "volume_Å3_per_atom": 12.3, "magnetic_order": "ferromagnetic", "kind_of_order_is_decided_in_this_method": true, "net_moment_μB_per_formula_unit": 2.22, "formation_energy_with_spin_orbit_eV_per_atom": -0.032, "band_gap_with_spin_orbit_eV": 0.0, "states_at_fermi_level_with_spin_orbit_per_eV_per_atom": 0.78, "dimensions_of_bonding": 3, "is_polar": false, "nearest_neighbours_Å": {"Ni–Ni": 2.55, "Ni–Pd": 2.55, "Ni–Sb": 2.58}, "neighbours": {"Ni1": "8 Ni at 2.55 Å and 4 Pd at 2.59 Å [cuboctahedron]", "Ni2": "8 Ni (4 at 2.58 and 4 at 2.59 Å) and 4 Sb at 2.64 Å [cuboctahedron]", "Ni3": "8 Ni (4 at 2.58 and 4 at 2.64 Å) and 4 Sb at 2.60 Å [cuboctahedron]", "Ni4": "8 Ni (2 at 2.55, 4 at 2.59 and 2 at 2.64 Å), 2 Pd at 2.55 Å and 2 Sb at 2.58 Å [cuboctahedron]", "Pd": "12 Ni (8 at 2.55 and 4 at 2.59 Å) [cuboctahedron]", "Sb": "12 Ni (4 at 2.58, 4 at 2.60 and 4 at 2.64 Å) [cuboctahedron]"}, "shortest_distances_of_other_pairs_Å": {"Pd–Sb": 3.59, "Pd–Pd": 3.67, "Sb–Sb": 3.67}, "lowest_mixture_of_other_formulas": [{"formula": "Ni", "share_of_atoms": 0.615}, {"formula": "NiSb", "space_group": "P6_3/mmc", "share_of_atoms": 0.271, "formation_energy_eV_per_atom": -0.255, "structure_is_from": "the Materials Project"}, {"formula": "Pd8Sb3", "space_group": "R-3c", "share_of_atoms": 0.115, "formation_energy_eV_per_atom": -0.45, "structure_is_from": "the Materials Project"}], "energy_above_that_mixture_meV_per_atom": 86}, "structure": {"cell": {"a": 3.669, "c": 10.962}, "sites": [["Ni", "1a", 0, 0, 0], ["Ni", "2e", 0, 0.5, 0.5], ["Ni", "2g", 0, 0, 0.3351], ["Ni", "4i", 0, 0.5, 0.1621], ["Pd", "1c", 0.5, 0.5, 0], ["Sb", "2h", 0.5, 0.5, 0.3273]], "relaxed_in": "r²SCAN", "before_relaxation": {"source": "a calculated one from the Alexandria database", "space_group": "P4/mmm", "cell": {"a": 3.713, "c": 11.033}, "sites": [["Ni", "1a", 0, 0, 0], ["Ni", "2e", 0, 0.5, 0.5], ["Ni", "2g", 0, 0, 0.3346], ["Ni", "4i", 0, 0.5, 0.163], ["Pd", "1c", 0.5, 0.5, 0], ["Sb", "2h", 0.5, 0.5, 0.3268]]}}, "notes_on_the_results": {"notes": ["The formation energy is relative to ferromagnetic fcc Ni, fcc Pd (ferromagnetic in r²SCAN, unlike the real metal; the moments lower that metal by about 10 meV per Pd atom) and rhombohedral Sb."]}, "run_times": {"relaxation_and_ground_state": ["The learned potential PET-OMat, first guess at the structure, which DFT may not use (12 atoms): 11 s on 4 vCPUs (AMD EPYC).", "r²SCAN single point, 9 runs (12 atoms): from 30 s (288 k-points, light settings) to 2.9 min (288 k-points, spin-polarised, light settings) on 4 vCPUs (Intel Xeon), summing to 11 min.", "r²SCAN single point, 5 runs (spin-polarised): from 22 s (24 atoms, 144 k-points, light settings) to 82 s (24 atoms, 392 k-points) on 16 vCPUs (Intel Xeon), summing to 3.0 min.", "r²SCAN relaxation, 2 runs (spin-polarised): 14 s (12 atoms, 256 k-points, 5 steps) and 2.3 min (24 atoms, 392 k-points, 4 steps) on 16 vCPUs.", "r²SCAN single point, 6 runs (24 atoms, 144 k-points, spin-polarised, light settings): 92 s to 2.6 min each on 16 vCPUs (Intel Xeon), summing to 13 min.", "r²SCAN single point with band energies (12 atoms, 784 k-points, bands at 149 k-points, spin-polarised): 41 s on 16 vCPUs (Intel Xeon).", "r²SCAN single point with density of states (12 atoms, 128 k-points, 1,024-point k-mesh for the density of states, spin-polarised): 24 s on 16 vCPUs (Intel Xeon).", "r²SCAN+SOC single point with density of states (12 atoms, 128 k-points, 1,024-point k-mesh for the density of states): 62 s on 16 vCPUs (Intel Xeon).", "Together these used 6.2 vCPU-hours."]}}